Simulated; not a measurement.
{"material": "amorphous Si oxynitride with 45% N", "nominal_atomic_percent": {"N": 27.91, "O": 34.11, "Si": 37.98}, "how_its_cells_were_made": "The learned potential PET-MAD-S 1.6 cooled 6 melts of about 100 atoms (starting temperature 3900 to 4100 K) at 85 to 89 K/ps, with its pressure corrected to DFT's, to 45% of their starting temperature, and then to 300 K in a few ps. VASP, in r²SCAN+rVV10 without spin, then relaxed each glass's atoms and volume at 0 K. Springs kept the hot anions from pairing. So fast a quench leaves more disorder than a real glass has, and the composition may really crystallise or unmix.", "cell": "Number 1 of 6. One cell's values scatter about the glass's.", "atoms_in_the_cell": {"N": 28, "O": 34, "Si": 38}, "structure": {"method": "A learned potential's quench, last relaxed in r²SCAN+rVV10 by our DFT code.", "cubic_cell_side_angstrom": 11.036, "positions_angstrom": {"N": [[3.37, 6.54, 8.85], [9.4, 5.33, 9.63], [6.3, 2.94, 0.51], [7.44, 0.92, 10.75], [5.0, 4.56, 2.55], [6.71, 9.15, 1.01], [7.45, 6.55, 5.99], [5.28, 1.4, 4.73], [9.7, 10.21, 6.99], [2.68, 0.01, 4.57], [8.72, 8.57, 4.78], [7.34, 9.47, 7.01], [7.51, 3.34, 9.17], [8.01, 0.35, 4.81], [4.3, 2.09, 2.19], [0.47, 8.91, 5.27], [0.38, 10.35, 2.96], [0.54, 4.08, 10.61], [2.46, 8.28, 0.12], [6.39, 7.39, 3.44], [5.24, 7.27, 10.35], [4.39, 10.88, 6.41], [3.02, 1.93, 6.67], [8.69, 7.74, 8.21], [8.78, 5.74, 4.06], [5.22, 4.82, 8.54], [4.52, 7.74, 1.97], [10.8, 7.33, 3.46]], "O": [[10.99, 8.98, 0.92], [2.18, 8.27, 2.97], [2.94, 3.9, 9.64], [3.09, 4.54, 6.9], [8.86, 4.42, 6.95], [0.07, 4.5, 3.3], [2.67, 3.95, 3.82], [6.62, 6.19, 1.2], [10.24, 6.51, 6.11], [10.89, 7.62, 9.84], [10.96, 0.63, 0.57], [2.43, 3.63, 1.33], [1.02, 1.97, 3.27], [9.1, 3.33, 0.44], [8.19, 7.42, 10.7], [4.91, 0.33, 0.28], [1.04, 1.56, 9.35], [5.17, 2.07, 9.34], [8.92, 10.47, 1.46], [5.35, 9.96, 3.61], [3.38, 10.26, 1.9], [2.86, 5.81, 0.34], [1.04, 3.67, 7.9], [7.04, 2.46, 3.1], [5.82, 7.46, 7.77], [5.81, 2.62, 7.02], [0.93, 3.39, 5.51], [1.07, 10.09, 9.88], [1.57, 10.5, 7.18], [2.44, 1.02, 0.35], [0.25, 0.58, 5.33], [9.91, 2.83, 8.85], [10.0, 5.66, 1.34], [8.56, 9.89, 9.78]], "Si": [[3.48, 7.06, 10.5], [9.33, 7.04, 9.59], [10.26, 7.77, 5.06], [5.82, 8.79, 2.54], [1.15, 0.53, 10.55], [5.81, 1.48, 10.7], [3.53, 3.62, 2.51], [3.1, 8.65, 1.71], [8.66, 9.49, 8.18], [10.18, 5.81, 2.99], [0.76, 8.73, 3.55], [2.18, 4.39, 11.0], [0.43, 3.04, 9.22], [5.49, 6.27, 2.38], [8.88, 5.61, 5.85], [0.84, 8.66, 10.64], [0.2, 10.28, 6.29], [7.73, 7.16, 4.41], [2.03, 3.33, 6.69], [3.7, 0.7, 1.29], [7.82, 2.65, 10.77], [10.03, 4.64, 0.08], [10.53, 10.43, 1.53], [4.44, 10.89, 4.64], [1.11, 3.47, 3.92], [7.29, 7.74, 7.19], [4.74, 1.59, 6.37], [2.72, 0.24, 6.35], [7.87, 10.35, 0.21], [8.9, 4.07, 8.54], [8.36, 10.03, 5.73], [1.12, 0.5, 3.95], [5.13, 6.52, 8.82], [6.9, 1.36, 4.29], [5.83, 3.03, 2.11], [6.68, 7.53, 0.25], [5.94, 3.28, 8.52], [3.48, 4.88, 8.44]]}}, "density": {"method": "The volume that VASP's r²SCAN+rVV10 gave after the learned potential's quench.", "known_error": "It was 4% from the measured density (root mean square) in 45 oxide glasses and dense films.", "g_per_cm3": 2.47}, "thermal_conductivity": {"method": "Calculated by the harmonic theory of Allen and Feldman, in r²SCAN+rVV10 without spin, by our plane-wave PAW DFT code. That relaxed the cell's atoms again at its volume, to 0.003 eV/Å, and found its force constants by perturbation theory, at 500 eV and Γ. They were interpolated to 4×4×4 wavevectors, with the long-ranged forces of the Born charges. A mode's diffusivity sums its couplings to the others by the heat flux, and we gave that sum's delta function a Gaussian's standard deviation of 1.7 meV, which is four spacings of the lower half of the modes. The modes have Bose–Einstein statistics, and the structure is frozen at every temperature. Anharmonicity, the long free paths of sound waves, any electrons' heat and a film's interfaces are left out.", "known_error": "It usually reads low, and it failed its check on films. For about 55 bulk oxide glasses at room temperature, it gave a median 0.8 of the measured value, and 0.65 to 1.1 for eight in ten. About a quarter of those were measured as diffusivities, which we multiplied by our own heat capacities. For 19 oxide and nitride films the median was 0.8 too, but that range was 0.5 to 1.6, and it predicted the changes between one laboratory's films no better than assuming none. In–Zn and In–Ga–Zn oxides read 0.45 to 0.75, and no oxide of Hf or Zr could be checked. Other temperatures are nearly unchecked, and the cold values can be much lower still, as Si₃N₄'s was at 100 K.", "at_300_k_w_per_m_k": 0.982, "along_x_y_and_z_at_300_k_w_per_m_k": [1.03, 1.0, 0.91], "by_temperature_w_per_m_k": {"100 K": 0.415, "150 K": 0.623, "200 K": 0.777, "250 K": 0.893, "300 K": 0.982, "400 K": 1.11, "500 K": 1.18, "600 K": 1.23}}, "dielectric_response": {"method": "Perturbation theory in r²SCAN+rVV10 by our DFT code, on a shifted 2×2×2 mesh, with the ions' part from the harmonic modes at Γ. One soft mode can dominate that part in a cell.", "known_error": "These weren't themselves checked against measurements. In 356 oxide cells both constants were a median 2% above those of a method in VASP, whose static constant erred by about 25% against measured oxides. That one was 1.6 to 1.8 times too high for five of nine films with much La or Zr, and only 0.4 to 0.6 of the four highest measured constants, those of Nb₂O₅, SrTa₂O₆, LaLuO₃ and a bismuth borate.", "electronic_dielectric_constant": 2.8, "static_dielectric_constant": 5.07, "mean_born_charges_e": {"N": -2.06, "O": -1.78, "Si": 3.12}}, "run_times": ["r²SCAN+rVV10 relaxation, perturbation theory with a field and Allen–Feldman sums in our DFT code (100 atoms): 426 s on 16 vCPUs (AMD EPYC)."]}